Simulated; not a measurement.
{"formula": "ZnBeSi2O6", "space_group": "Ibam", "property": "effective masses", "method": {"name": "r²SCAN without spin–orbit coupling or phonons, as the bare bands' conductivity masses, averaged over each edge's carriers at 300 K", "program": "The DFT code and BoltzTraP2 26.3.1", "known_error": "In our tests against HSE06 with spin–orbit coupling, r²SCAN's mean masses were 8% off for the electrons of 12 semiconductors and 13% off for the holes of nine, which were mostly too light."}, "notes": ["A carrier's mass is the harmonic mean over directions.", "The distance to the next band is the least at one k-point, among the states within 0.1 eV of the edge.", "Coordinates of k are in the reciprocal axes of the conventional cell.", "The remaining notes are on the crystal's structure and ground state.", "The gap in r²SCAN is typically 20 to 30% too narrow, by our tests."], "structure": {"cell": {"a": 5.156, "b": 10.642, "c": 8.902}, "sites": [["Zn", "4a", 0, 0, 0.25], ["Be", "4b", 0.5, 0, 0.25], ["Si", "8j", 0.2329, 0.3349, 0], ["O", "8j", 0.0262, 0.2209, 0], ["O", "16k", 0.2058, 0.4189, 0.1504]], "relaxed_in": "r²SCAN", "starting_structure": "a calculated one from the Alexandria database"}, "values": {"electron_mass_mₑ": 0.53, "electron_masses_by_direction_mₑ": {"along c": 0.52, "along a": 0.53, "along b": 0.54}, "electron_density_of_states_mass_mₑ": 0.52, "effective_density_of_conduction_states_at_300_K_per_cm3": 9.5e+18, "conduction_bottom_at": "Γ", "distance_to_the_next_conduction_band_eV": 2.33, "hole_mass_mₑ": 2.2, "hole_masses_by_direction_mₑ": {"along a": 1.3, "along c": 2.8, "along b": 4.1}, "hole_density_of_states_mass_mₑ": 3.4, "effective_density_of_valence_states_at_300_K_per_cm3": 1.6e+20, "valence_top_at": "near k = (0.53, 0, 0)", "distance_to_the_next_valence_band_eV": 0.05}, "ground_state": {"method": "r²SCAN", "program": "dft", "energy_above_hull_meV_per_atom": 22, "magnetic_order": "none"}, "run_times": {"this_property": ["r²SCAN single point with band energies, 5 runs (20 atoms, 45 k-points): from 7 s (bands at 51 k-points) to 17 s (bands at 92 k-points) on 16 vCPUs, summing to 53 s.", "r²SCAN single point with band energies (20 atoms, 45 k-points, bands at 1 k-point): 8 s on 4 vCPUs (Intel Xeon).", "BoltzTraP2, band interpolation and Boltzmann transport (20 atoms, 5 bands, 311 irreducible k-points): 5 s on 4 vCPUs (AMD EPYC).", "Together these used 15 vCPU-minutes."]}}